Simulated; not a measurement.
{"formula": "Ba6Sb3As", "space_group": "P2_1/c", "property": "relaxed structure and formation energy", "method": {"name": "r²SCAN+rVV10", "program": "dft"}, "notes": ["A learned potential took the relaxation's first steps, and DFT finished it. No distortion of lower symmetry was looked for, except any that an order of spins or orbitals brings, so the crystal may be unstable against one.", "The values with spin–orbit coupling rest on a further run, with no atom moved. All the others leave it out.", "The hull is built from a list of measured and predicted phases of these elements, in the same method. Most of those were relaxed by a learned potential and then loosely by DFT, which in a few left the potential's cell as it was.", "A label such as Ba1 counts that element's sites, in the structure's order.", "The formation energy is relative to bcc Ba, rhombohedral Sb and grey As.", "Our list of phases has no other structure of this formula, so none was compared.", "Without spin–orbit coupling, a narrow gap in r²SCAN+rVV10 of a compound of Sb, Te, Hg or Tl can be too wide as well as too narrow."], "structure": {"cell": {"a": 8.447, "b": 9.091, "c": 14.573, "beta": 125.28}, "sites": [["Ba", "4e", 0.1226, 0.1811, 0.431], ["Ba", "4e", 0.2501, 0.6938, 0.427], ["Ba", "4e", 0.4059, 0.0765, 0.2571], ["Sb", "2a", 0, 0, 0], ["Sb", "4e", 0.2208, 0.081, 0.749], ["As", "2d", 0.5, 0, 0.5]], "relaxed_in": "r²SCAN+rVV10", "before_relaxation": {"source": "a calculated one from the Alexandria database", "space_group": "P2_1/c", "cell": {"a": 8.489, "b": 9.151, "c": 14.725, "beta": 124.53}, "sites": [["Ba", "4e", 0.1234, 0.18, 0.433], ["Ba", "4e", 0.2448, 0.6951, 0.4231], ["Ba", "4e", 0.4031, 0.0744, 0.2567], ["Sb", "2a", 0, 0, 0], ["Sb", "4e", 0.2165, 0.0811, 0.7461], ["As", "2d", 0.5, 0, 0.5]]}}, "values": {"formation_energy_eV_per_atom": -1.246, "energy_above_hull_meV_per_atom": 67, "cohesive_energy_eV_per_atom": 3.73, "band_gap_eV": 1.1, "gap_is_direct": true, "least_direct_gap_eV": 1.1, "density_g_per_cm3": 4.6, "volume_Å3_per_atom": 45.67, "magnetic_order": "none", "formation_energy_with_spin_orbit_eV_per_atom": -1.249, "band_gap_with_spin_orbit_eV": 1.04, "least_direct_gap_with_spin_orbit_eV": 1.04, "dimensions_of_bonding": 3, "is_polar": false, "nearest_neighbours_Å": {"Ba–As": 3.19, "Ba–Sb": 3.36}, "neighbours": {"Ba1": "1 As at 3.19 Å, 4 Sb at 3.42 to 4.31 Å and 1 Ba at 4.26 Å", "Ba2": "1 As at 3.28 Å, 4 Sb (3 at 3.36 to 3.85 and 1 at 4.35 Å) and 2 Ba at 4.26 and 4.31 Å", "Ba3": "1 As at 3.22 Å and 3 Sb (1 at 3.38, 1 at 3.46 and 1 at 3.51 Å) [BaAsSb₃, with angles of 90 to 140°]", "Sb1": "6 Ba (2 at 3.36, 2 at 3.38 and 2 at 3.42 Å) [octahedron, angles 82 to 98°]", "Sb2": "8 Ba at 3.46 to 4.35 Å", "As": "6 Ba (2 at 3.19, 2 at 3.22 and 2 at 3.28 Å) [AsBa₆ octahedron, angles 83 to 97°]"}, "lowest_mixture_of_other_formulas": [{"formula": "Ba3Sb2", "space_group": "Pnma", "share_of_atoms": 0.75, "formation_energy_eV_per_atom": -1.299, "structure_is_from": "our own calculations"}, {"formula": "Ba3As2", "space_group": "I-42d", "share_of_atoms": 0.25, "formation_energy_eV_per_atom": -1.353, "structure_is_by_analogy": true}], "energy_above_that_mixture_meV_per_atom": 67}, "notes_on_the_results": {"notes": ["The relaxed crystal is itself among the listed phases, one from Alexandria.", "No moments survive from a start with parallel spins.", "The band gap is direct, at Γ."], "on_the_method": {"known_error": "On compounds with a large volume per atom in our tests, it missed measured formation enthalpies by 0.06 eV per atom and volumes by 1.7% on average. Its competing phases and elements may have used any of our builds. Put on one zero, their energies agreed within 0.13 meV per atom in nine of ten, but about one magnetic run in fifty ended in another state."}}, "run_times": {"relaxation_and_ground_state": ["The learned potential PET-MAD, first guess at the structure, which DFT may not use (20 atoms): 12 s on 4 vCPUs (AMD EPYC).", "r²SCAN+rVV10 single point (20 atoms, 12 k-points, spin-polarised): 12 s on 16 vCPUs (AMD EPYC).", "r²SCAN+rVV10 single point (20 atoms, 8 k-points): 23 s on 4 vCPUs (AMD EPYC).", "r²SCAN+rVV10 relaxation, 2 runs (20 atoms): 20 s (12 k-points, 7 steps) and 22 s (54 k-points, 2 steps) on 16 vCPUs (AMD EPYC).", "r²SCAN+rVV10 single point with band energies, 2 runs (20 atoms, 12 k-points): 21 s (bands at 27 k-points) and 33 s (bands at 55 k-points) on 16 vCPUs (AMD EPYC).", "r²SCAN+rVV10+SOC single point with band energies (20 atoms, 8 k-points, bands at 11 k-points): 27 s on 16 vCPUs (AMD EPYC).", "Together these used 38 vCPU-minutes."]}}